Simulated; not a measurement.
{"material": "amorphous Sn₇Se₇₄S₁₉", "family": "selector and phase-change alloys", "design": {"base": "Se", "second": "Sn", "second_percent": 7, "third": "S", "third_percent": 19, "fourth": null, "fourth_percent": 0}, "nominal_atomic_percent": {"S": 19.0, "Se": 74.0, "Sn": 7.0}, "method": "One cell of this glass, which learned potentials quenched from the melt and DFT then relaxed. One cell's values scatter about the glass's. The melts were cooled under a load, which was chosen to bring six trial glasses near their measured densities. So fast a quench leaves more disorder than a real glass has, and the composition may really crystallise or unmix. VASP then calculated the cells in r²SCAN+rVV10 at one k-point, without spin. A cell counts as relaxed if no force is over 0.15 eV/Å. A learned potential proposes how the ions follow a strain or a field, and directions in which it slides are pinned. That can leave one cell's modulus a fifth too high. The moduli are Voigt's averages, an upper bound. Neighbours are counted within 0.4 Å of the sum of their covalent radii but not across four-membered rings, and their means are over the atoms. The mean bond length averages each kind of bond's median. The formation energy is from the elements' crystals and molecules, whose runs had their own cutoff and k-meshes, with no correction. The electrons' responses are plain r²SCAN's. The spectrum is of independent electrons on a finer mesh, with the empty bands raised by HSE06's shift. Tauc's line is fitted where α is 100,000 to 400,000 per cm. The index is at 1550 nm, from that spectrum alone. The index leaves out the defects' absorption, below the Tauc gap or under 0.25 eV in r²SCAN. A nearly gapless cell's index can be a fifth from the others'.", "check_against_measurements": {"summary": "Against measurements on chalcogenide films and glasses, this method's mean error, and its root-mean-square error in a change, were: density 3% low and 4% (32 cases, and 1 with no value); Young's modulus 14% low and 20% (32 cases); index 7% high and 11% (18 cases); dielectric constant κ 4% high and 24% (8 cases, and 2 with no value); Tauc gap 22% low and 29% (27 cases). Over amorphous materials of all sorts, they were 1% high and 2% for 50 bond lengths, and 1% high and 13% for 53 coordination numbers. Between like materials the Tauc gap did no better than predicting no change. There were too few cases to judge dielectric constant κ. No formation energy or thermal conductivity was compared.", "properties": {"density": {"bar": "met", "least_change_taken_as_resolved": "10%"}, "Young's modulus": {"bar": "missed, with an error in a change of 20%, against a bar of 13% and 44% for predicting no change", "least_change_taken_as_resolved": "22%"}, "refractive index": {"bar": "missed, with an error in a change of 11%, against a bar of 3.5% and 22% for predicting no change", "least_change_taken_as_resolved": "13%"}, "mean bond length": {"bar": "missed, with an error in a change of 2.7% among films, against a bar of 2% and 22% for predicting no change", "least_change_taken_as_resolved": "4%"}, "mean coordination number": {"bar": "missed, with an error in a change of 13% (15% among films), against a bar of 10% and 69% for predicting no change", "least_change_taken_as_resolved": "17%"}}, "failed": {"Tauc gap, between like materials": "an error in a change of 29%, against a bar of 9% and 24% for predicting no change"}}, "atoms_in_the_cell": {"S": 19, "Se": 74, "Sn": 7}, "density_g_per_cm3": 3.826, "youngs_modulus_gpa": 9.416, "mean_coordination": 2.14, "mean_bond_length_angstrom": 2.361, "formation_energy_ev_per_atom": 0.025, "static_dielectric_constant": 7.045, "refractive_index": 2.434, "tauc_gap_ev": 1.676, "bulk_modulus_gpa": 7.68, "shear_modulus_gpa": 3.633, "electronic_dielectric_constant": 5.827, "hse06_gap_between_levels_at_gamma_ev": 1.846, "failures": [], "structure_from_the_learned_potential": {"cubic_cell_side_angstrom": 14.4, "positions_angstrom": {"S": [[6.423, 9.304, 0.341], [6.22, 3.991, 2.395], [5.992, 6.956, 5.359], [2.192, 1.338, 11.046], [10.863, 9.434, 5.17], [13.347, 14.008, 0.649], [1.716, 4.09, 4.247], [7.521, 12.183, 1.922], [5.116, 14.046, 11.781], [8.318, 8.293, 8.004], [11.387, 0.984, 9.021], [4.49, 6.078, 0.194], [6.441, 4.146, 7.481], [9.054, 5.535, 5.155], [14.179, 0.94, 3.632], [2.995, 8.664, 4.972], [1.56, 3.28, 8.208], [1.958, 12.487, 1.691], [3.221, 2.353, 12.497]], "Se": [[9.59, 9.966, 13.119], [8.236, 1.985, 0.158], [1.675, 6.29, 7.381], [0.007, 3.108, 13.054], [7.798, 14.078, 3.053], [4.419, 4.083, 1.066], [2.482, 7.139, 9.529], [7.716, 0.55, 6.504], [0.243, 6.872, 2.786], [2.413, 5.263, 10.927], [13.517, 9.623, 0.651], [4.395, 9.434, 1.175], [0.321, 0.233, 7.111], [10.387, 8.852, 8.438], [5.214, 4.932, 5.812], [14.06, 4.547, 4.974], [6.807, 10.554, 11.423], [11.549, 7.884, 6.653], [8.808, 0.117, 11.833], [7.917, 1.475, 10.149], [11.716, 2.143, 10.919], [10.395, 5.064, 8.536], [3.452, 10.459, 9.694], [6.315, 8.551, 12.68], [9.341, 11.014, 2.26], [12.245, 12.213, 11.542], [5.335, 1.801, 11.878], [1.428, 12.053, 5.515], [5.88, 13.181, 13.688], [13.115, 7.221, 10.172], [2.586, 8.741, 12.295], [4.775, 8.524, 6.285], [8.973, 3.372, 4.855], [0.646, 9.884, 11.652], [8.274, 4.882, 12.17], [7.997, 4.1, 1.144], [5.779, 13.711, 6.984], [4.735, 0.148, 0.807], [10.654, 11.327, 0.285], [11.887, 0.657, 13.835], [11.084, 2.586, 5.482], [9.428, 0.75, 1.761], [5.747, 12.365, 5.074], [11.495, 13.683, 5.926], [0.226, 11.084, 13.635], [7.61, 10.969, 5.458], [9.766, 7.832, 14.288], [12.678, 10.145, 4.177], [12.716, 13.934, 2.777], [4.088, 7.284, 2.078], [8.971, 11.892, 8.885], [11.417, 7.327, 3.021], [5.665, 6.847, 9.644], [1.294, 8.335, 6.381], [5.337, 4.514, 9.345], [3.68, 0.997, 3.837], [13.159, 6.753, 12.453], [1.105, 8.316, 1.141], [5.723, 10.178, 9.376], [12.846, 5.912, 1.631], [10.268, 6.141, 12.848], [2.688, 2.444, 5.421], [14.008, 13.729, 11.284], [3.025, 1.858, 9.084], [12.226, 3.009, 13.954], [12.276, 3.633, 3.704], [1.164, 4.412, 0.196], [12.715, 5.259, 8.928], [9.225, 6.587, 3.198], [2.484, 14.165, 0.329], [13.557, 10.874, 8.35], [8.004, 6.916, 9.793], [14.075, 2.134, 8.333], [3.146, 12.716, 8.994]], "Sn": [[9.568, 3.491, 10.428], [1.673, 13.815, 3.684], [0.59, 12.907, 9.022], [9.157, 12.793, 6.497], [1.319, 6.507, 12.989], [13.294, 11.823, 5.997], [10.444, 13.452, 10.181]]}}, "structure_relaxed_by_dft": {"cubic_cell_side_angstrom": 14.676, "positions_angstrom": {"S": [[6.48, 10.156, 14.188], [6.373, 3.957, 2.712], [5.405, 6.761, 5.322], [2.933, 1.512, 11.826], [10.745, 10.149, 5.56], [13.522, 14.04, 0.558], [1.042, 3.943, 3.68], [7.725, 12.37, 2.13], [6.009, 0.56, 12.126], [7.92, 7.713, 8.214], [12.234, 1.351, 9.08], [5.096, 6.058, 0.291], [6.535, 4.292, 7.665], [9.062, 5.932, 5.329], [14.334, 0.627, 3.642], [2.311, 8.354, 5.022], [2.762, 2.699, 8.466], [2.122, 12.722, 1.656], [3.717, 3.14, 12.593]], "Se": [[10.127, 9.89, 13.739], [8.243, 1.727, 0.515], [1.406, 5.711, 7.207], [0.35, 3.12, 13.777], [8.188, 14.154, 3.357], [4.518, 4.35, 1.462], [2.457, 6.278, 9.245], [8.145, 0.779, 6.703], [0.005, 7.283, 2.854], [1.346, 4.796, 10.683], [14.133, 10.042, 0.67], [4.475, 9.532, 0.225], [0.78, 0.174, 7.203], [9.306, 9.387, 8.629], [4.989, 4.751, 6.118], [13.82, 4.268, 4.647], [6.8, 10.621, 10.612], [11.261, 8.942, 7.431], [9.625, 0.704, 12.023], [8.683, 2.127, 10.401], [12.741, 2.614, 10.836], [10.566, 5.328, 8.505], [3.189, 10.318, 9.888], [6.992, 9.04, 12.355], [9.268, 10.856, 2.541], [12.844, 12.891, 11.774], [6.015, 2.517, 12.896], [1.394, 12.089, 5.481], [5.93, 13.745, 13.888], [13.258, 7.461, 9.463], [1.834, 8.43, 12.095], [4.172, 8.383, 6.194], [8.813, 3.776, 5.098], [0.277, 10.16, 11.786], [9.324, 4.724, 12.816], [8.06, 3.919, 1.33], [6.153, 14.405, 7.415], [4.757, 0.273, 0.773], [10.952, 11.096, 0.938], [12.227, 0.861, 14.205], [10.854, 2.713, 5.617], [9.718, 0.63, 1.986], [5.9, 12.913, 5.633], [11.852, 14.135, 5.997], [0.638, 11.304, 13.82], [7.688, 11.463, 6.093], [9.347, 7.879, 14.619], [12.769, 10.326, 4.745], [12.96, 13.864, 2.668], [4.969, 7.836, 1.711], [9.713, 12.49, 9.167], [11.364, 7.76, 3.246], [5.861, 6.21, 10.671], [0.659, 7.764, 6.414], [5.674, 4.065, 9.645], [3.499, 1.049, 3.962], [12.486, 6.896, 11.631], [1.087, 8.299, 1.083], [5.278, 9.72, 9.076], [12.741, 6.348, 1.824], [10.76, 6.012, 14.208], [2.223, 2.641, 5.107], [0.035, 14.256, 11.441], [3.724, 1.183, 9.715], [12.9, 2.964, 0.223], [12.053, 2.933, 3.621], [0.773, 5.282, 14.595], [12.882, 5.484, 8.211], [9.231, 6.889, 3.328], [2.481, 14.477, 0.371], [13.964, 11.33, 8.607], [8.103, 6.615, 10.183], [0.615, 2.176, 8.452], [3.367, 12.677, 9.608]], "Sn": [[10.531, 3.927, 10.672], [1.651, 13.924, 3.722], [0.903, 13.22, 9.215], [9.52, 13.239, 6.724], [0.247, 6.435, 12.344], [13.598, 12.24, 6.247], [11.152, 14.218, 10.334]]}}, "run_times": ["melt and quench on a learned NEP in LAMMPS, and an anneal on PET-MAD-S 1.6, 6 runs (100 atoms): 796 to 1,321 s each on 4 vCPUs (AMD EPYC, Intel Xeon).", "r²SCAN+rVV10 relaxation in VASP, 6 runs (100 atoms): 1,317 to 3,665 s each on 16 vCPUs (AMD EPYC, Intel Xeon).", "r²SCAN response to a field in VASP, 4 runs (100 atoms): 1,843 to 4,158 s each on 16 vCPUs (AMD EPYC, Intel Xeon).", "r²SCAN+rVV10 force constants in VASP, 4 runs (100 atoms): 521 to 1,025 s each on 16 vCPUs (AMD EPYC, Intel Xeon).", "r²SCAN+rVV10 elastic constants in VASP, 6 runs (100 atoms): 988 to 2,553 s each on 16 vCPUs (AMD EPYC, Intel Xeon).", "HSE06 levels in VASP, 4 runs (100 atoms): 239 to 290 s each on 16 vCPUs (AMD EPYC).", "r²SCAN optical spectrum in VASP, 4 runs (100 atoms): 475 to 911 s each on 16 vCPUs (AMD EPYC, Intel Xeon)."]}